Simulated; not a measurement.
{"formula": "LiTlO2", "space_group": "I4_1/amd", "property": "lattice thermal conductivity", "of": {"temperature_K": 300}, "method": {"name": "the phonons' Boltzmann equation by relaxation times, with three-phonon and isotope scattering, and wave-like tunnelling between branches, on forces from r²SCAN", "program": "The DFT code and phono3py 4.13, with our own scripts for the force constants", "known_error": "In our tests near 300 K, some in PBEsol, crystals that were too anharmonic for this method or had imaginary modes came out at 0.3 to 4 times the measured value."}, "notes": ["The crystal is taken as perfectly ordered, and any mixing of its elements on one kind of site, as in a solid solution, would usually lower the conductivity, and greatly if their masses differ widely.", "Wavevectors q are in the reciprocal axes of the conventional cell.", "The vibrations are calculated without spin–orbit coupling, which can shift them with such heavy atoms.", "The remaining notes are on the crystal's structure and ground state.", "A real form can lie above another if it is made at high pressure or temperature. DFT can also misrank two forms, as r²SCAN puts rutile above anatase, and hcp Co above bcc."], "caution": "Some of these results are doubtful; see the notes after them.", "values": {"conductivity_W_per_m_K": null}, "structure": {"origin_choice": 2, "cell": {"a": 4.566, "c": 9.166}, "sites": [["Li", "4a", 0, 0.75, 0.125], ["Tl", "4b", 0, 0.25, 0.375], ["O", "8e", 0, 0.25, 0.1301]], "relaxed_in": "r²SCAN", "starting_structure": "a calculated one from the Materials Project"}, "ground_state": {"method": "r²SCAN", "program": "dft", "energy_above_hull_meV_per_atom": 41, "magnetic_order": "none"}, "notes_on_the_results": {"notes": ["The conductivity isn't settled, since the fitted force constants give imaginary phonons, among them one of 4i cm⁻¹ at the zone-boundary point q = (0, 0, 1) (in the Brillouin zone of I4_1/amd), moving the atoms mostly perpendicular to c, with 46% of its kinetic energy on O, 33% on Tl and 22% on Li, which may be the fit's error or a real instability.", "With the imaginary modes simply left out, phono3py gives 1.2 W/(m K) at 300 K, as a mean over directions, with principal values from 1.1 to 1.3. That is by relaxation times and tunnelling, and without four-phonon scattering. It may be far off, and counts as no value. In our test in DFT, five real crystals with modes of up to 110i cm⁻¹ came out at 0.3 to 1.9 times their measured conductivities.", "In its harmonic spectrum, by frozen waves, a mode at Γ or on the zone's boundary is too soft, beside the calculation's noise, to be sure of its frequency or that it's real.", "The remaining notes are on the crystal's structure and ground state.", "The crystal lies 41 meV per atom above another structure of this formula, one from our own calculations in space group P4/nmm.", "At its size, the gap in r²SCAN is typically 20 to 40% too narrow, by our tests, and can be under half the real one."]}, "run_times": {"this_property": ["Drawing of randomly displaced supercells: 2 s on 4 vCPUs (AMD EPYC).", "r²SCAN single point, 76 runs: from 7 s (24 atoms, 18 k-points) to 21 s (40 atoms, 12 k-points) on 4 vCPUs, summing to 16 min.", "r²SCAN single point, 18 runs: from 6 s (24 atoms, 48 k-points) to 14 s (40 atoms, 36 k-points) on 16 vCPUs (AMD EPYC), summing to 2.5 min.", "r²SCAN DFPT permittivity and Born charges with their ground state (8 atoms, 147 k-points, further k-points of its own for the field's response): 29 s on 4 vCPUs (AMD EPYC).", "phono3py, harmonic phonons, after a fit of force constants to given forces (8 atoms, 1,210 q-points): 10 s on 16 vCPUs (Intel Xeon).", "phono3py, phonon Boltzmann transport by relaxation times with three-phonon scattering, after a fit of force constants to given forces (8 atoms, 1,210 q-points): 81 s on 16 vCPUs (AMD EPYC).", "Together these used 2.2 vCPU-hours."]}}